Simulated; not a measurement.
{"formula": "Hf4TiN5", "space_group": "I4/m", "property": "plasma frequency and Fermi velocity", "method": {"name": "r²SCAN", "program": "The DFT code and BoltzTraP2 26.3.1", "known_error": "In our tests on 28 metals, its plasma frequencies missed the measured ones by 13% in the median and were mostly too high, most of all in the magnets Fe and FeSn, at 1.7 and 2.6 times the measured."}, "notes": ["BoltzTraP2 interpolated the bands from 1998 irreducible k-points. The sums over the Fermi surface are at 300 K, without spin–orbit coupling. The plasma frequency is Drude's, unscreened. All electrons are taken to have one mean free path λ, which isn't calculated. Correlations that make electrons heavier are left out.", "These are the figures of the magnetic order that is given, and can change much with that order."], "caution": "The crystal's structure or ground state is in some doubt; see the notes after the results.", "structure": {"cell": {"a": 7.09, "c": 4.479}, "sites": [["Hf", "8h", 0.2015, 0.3961, 0], ["Ti", "2a", 0, 0, 0], ["N", "2b", 0, 0, 0.5], ["N", "8h", 0.0994, 0.6994, 0]], "relaxed_in": "r²SCAN", "starting_structure": "a calculated one from the Alexandria database"}, "values": {"plasma_frequency_eV": 7.17, "rms_fermi_velocity_1e5_m_per_s": 8.65, "resistivity_times_mean_free_path_1e-16_ohm_m2": 8.73, "lowest_plasma_frequency_eV": 6.5, "highest_plasma_frequency_eV": 8.35, "resistivity_times_mean_free_path_along_best_axis_1e-16_ohm_m2": 6.54, "resistivity_times_mean_free_path_along_worst_axis_1e-16_ohm_m2": 10.5, "spin_polarisation_of_current_percent": -21}, "ground_state": {"method": "r²SCAN", "program": "dft", "energy_above_hull_meV_per_atom": 37, "magnetic_order": "ferromagnetic"}, "notes_on_the_results": {"notes": ["The plasma frequency is 6.50 eV in the ab plane and 8.35 along c, with a root mean square of 7.17.", "The resistivity times λ is 10.5 × 10⁻¹⁶ Ω m² in the ab plane and 6.54 along c, with a harmonic mean of 8.73.", "The mean plasma frequency is 4.52 eV for the majority spin and 5.57 eV for the minority spin, which add in squares. In these sums the two spins have 0.13 and 0.16 states per eV and atom, with root-mean-square velocities of 8.18 and 9.01 × 10⁵ m/s. With one relaxation time, the current's spin polarisation is 21%, in favour of the minority spin.", "The remaining notes are on the crystal's structure and ground state.", "DFT often gives a metal weak moments that the real one lacks, so this one's may not be real."]}, "run_times": {"this_property": ["r²SCAN single point with band energies, 9 runs (10 atoms, 768 k-points, spin-polarised): from 17 s (bands at 112 k-points) to 34 s (bands at 644 k-points) on 16 vCPUs (AMD EPYC), summing to 4.2 min.", "BoltzTraP2, band interpolation and Boltzmann transport, 4 runs (10 atoms, 14 bands): from 22 s (112 irreducible k-points) to 39 s (1,998 irreducible k-points) on 4 vCPUs (Intel Xeon), summing to 1.8 min.", "Together these used 74 vCPU-minutes."]}}